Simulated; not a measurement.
{"formula": "InTe5", "space_group": "Cm", "property": "orbital make-up of the electronic states", "method": {"name": "r²SCAN+rVV10, with Löwdin's projections of the states", "program": "our DFT code", "known_error": "In our tests on 61 crystals, our DFT code and VASP agreed within 0.05 eV on a centre and 1 point on a share nine times in ten, but another choice of orbitals often changes a share by 10 to 60% of itself, and typically moves a centre by 0.1 eV, or by 0.3 for an early metal's d and 0.7 for a metal's p."}, "notes": ["Our DFT code projects the states on free atoms' orbitals, made orthogonal by Löwdin's method, and our own script averages over energy, so counts and shares are approximate.", "A shell's centre is the mean energy of the middle 80% of its filled states, over all its element's atoms, and its marks are the means around their 10% and 90% points. Its count includes its share of the bonds, so a formally empty shell has one too.", "Energies are from the Fermi level, and states are counted down to −17 eV. A shell may have gaps between its marks, so its centre is a mean and needn't be a level. Weight in a distant band can pull a mark far out, and the centre too.", "Densities of states are of both spins, and are converged to about 5%, except beside narrow peaks and in dips. Those at the Fermi level are averaged over about 0.1 eV, so beside a steep edge they take in its tail.", "The rest of the states lies in shells that aren't named, such as most elements' outer s, or in no orbital, as between the atoms.", "These states are calculated without spin–orbit coupling, which would split In 5p and Te 5p."], "caution": "The crystal's structure or ground state is in some doubt; see the notes after the results.", "values": {"filled_shells": {"In 5s": {"electrons_per_atom": 1.2, "centre_eV": -5.51, "lower_mark_eV": -10.0, "upper_mark_eV": -1.8}, "In 5p": {"electrons_per_atom": 1.8, "centre_eV": null, "lower_mark_eV": null, "upper_mark_eV": -0.9}, "Te 5s": {"electrons_per_atom": 1.9, "centre_eV": -11.22, "lower_mark_eV": -13.0, "upper_mark_eV": -6.5}, "Te 5p": {"electrons_per_atom": 4.1, "centre_eV": -2.92, "lower_mark_eV": -6.1, "upper_mark_eV": -0.6}}, "states_at_the_fermi_level_per_eV_per_atom": 0.62, "mean_states_per_eV_per_atom_in_ranges_from_the_fermi_level": {"−1.5 to 0 eV": 0.66, "−0.3 to 0 eV": 0.7, "0 to 0.3 eV": 0.5, "0 to 1.5 eV": 0.38}, "shares_at_the_fermi_level_percent": {"Te 5p": 89, "Te 5s": 4, "In 5p": 3, "In 5s": 1, "the rest": 2}, "states_at_the_fermi_level_per_eV_per_atom_of_its_element": {"In 5s": 0.051, "In 5p": 0.11, "Te 5s": 0.032, "Te 5p": 0.66}}, "structure": {"cell": {"a": 7.646, "b": 4.275, "c": 11.483, "beta": 91.01}, "sites": [["In", "2a", 0, 0, 0], ["Te", "2a", 0.0676, 0, 0.4991], ["Te", "2a", 0.3209, 0, 0.8567], ["Te", "2a", 0.3675, 0, 0.3366], ["Te", "2a", 0.6576, 0, 0.1462], ["Te", "2a", 0.7026, 0, 0.6614]], "relaxed_in": "r²SCAN+rVV10", "starting_structure": "a calculated one from the Alexandria database"}, "ground_state": {"method": "r²SCAN+rVV10", "program": "our DFT code", "energy_above_hull_meV_per_atom": 97, "magnetic_order": "none"}, "notes_on_the_results": {"notes": ["Part of In 5p lies far down, among the s bands, which pull its lower mark down to −11.8 eV, and can pull its centre too, which comes out at −4.79 eV, so neither is given as a value.", "Within 1.5 eV of the Fermi level the density of states, per eV and atom and averaged over about 0.1 eV, is highest (0.74) at −0.45 eV. Within 1.5 eV of the Fermi level it is lowest (0.075) at +0.45 eV.", "The remaining notes are on the crystal's structure and ground state.", "The crystal's relaxation moved far from the starting structure."]}, "run_times": {"this_property": ["Our DFT code, r²SCAN+rVV10 single point with density of states (6 atoms, 300 k-points, 1,944-point k-mesh for the density of states): 51 s on 16 vCPUs (AMD EPYC)."]}}